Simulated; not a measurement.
{"formula": "RuIr3", "space_group": "I4/mmm", "property": "orbital make-up of the electronic states", "method": {"name": "r²SCAN, with Löwdin's projections of the states", "program": "our DFT code", "known_error": "In our tests on 61 crystals, our DFT code and VASP agreed within 0.05 eV on a centre and 1 point on a share nine times in ten, but another choice of orbitals often changes a share by 10 to 60% of itself, and typically moves a centre by 0.1 eV, or by 0.3 for an early metal's d and 0.7 for a metal's p."}, "notes": ["Our DFT code projects the states on free atoms' orbitals, made orthogonal by Löwdin's method, and our own script averages over energy, so counts and shares are approximate.", "A shell's centre is the mean energy of the middle 80% of its filled states, over all its element's atoms, and its marks are the means around their 10% and 90% points. Its count includes its share of the bonds, so a formally empty shell has one too.", "Energies are from the Fermi level, and states are counted down to −12 eV. A shell may have gaps between its marks, so its centre is a mean and needn't be a level. Weight in a distant band can pull a mark far out, and the centre too.", "Densities of states are of both spins, and are converged to about 5%, except beside narrow peaks and in dips. Those at the Fermi level are averaged over about 0.1 eV, so beside a steep edge they take in its tail.", "The rest of the states lies in shells that aren't named, such as most elements' outer s, or in no orbital, as between the atoms. Most metals' empty p shells aren't projected on, so their neighbours' counts and shares take in part of that weight.", "These states are calculated without spin–orbit coupling, which would split Ir 5d."], "values": {"filled_shells": {"Ru 4d": {"electrons_per_atom": 7.2, "centre_eV": -3.29, "lower_mark_eV": -6.6, "upper_mark_eV": -0.7}, "Ir 5d": {"electrons_per_atom": 7.8, "centre_eV": -3.97, "lower_mark_eV": -6.8, "upper_mark_eV": -1.0}}, "states_at_the_fermi_level_per_eV_per_atom": 0.83, "mean_states_per_eV_per_atom_in_ranges_from_the_fermi_level": {"−1.5 to 0 eV": 0.94, "−0.3 to 0 eV": 0.86, "0 to 0.3 eV": 0.88, "0 to 1.5 eV": 1.12}, "shares_at_the_fermi_level_percent": {"Ir 5d": 66, "Ru 4d": 28, "the rest": 5}, "states_at_the_fermi_level_per_eV_per_atom_of_its_element": {"Ru 4d": 0.94, "Ir 5d": 0.73}}, "structure": {"cell": {"a": 3.826, "c": 7.658}, "sites": [["Ru", "2a", 0, 0, 0], ["Ir", "2b", 0, 0, 0.5], ["Ir", "4d", 0, 0.5, 0.25]], "relaxed_in": "r²SCAN", "starting_structure": "a calculated one from the Materials Project"}, "ground_state": {"method": "r²SCAN", "program": "our DFT code", "energy_above_hull_meV_per_atom": 4, "magnetic_order": "none"}, "notes_on_the_results": {"notes": ["Within 1.5 eV of the Fermi level the density of states, per eV and atom and averaged over about 0.1 eV, is highest (1.53) at +1.05 eV. Within 1.5 eV of the Fermi level it is lowest (0.80) at the upper end of that range."]}, "run_times": {"this_property": ["Our DFT code, r²SCAN single point with density of states (4 atoms, 10×10×10 k-mesh, 19×19×19 k-mesh for the density of states): 20 s on 4 vCPUs (AMD EPYC)."]}}